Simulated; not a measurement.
{"formula": "CaBi2F8", "space_group": "C2/m", "property": "electric field gradients and quadrupole couplings", "method": {"name": "r²SCAN", "program": "dft", "known_error": "In our tests on 74 crystals, 83 quadrupole couplings of various elements lay typically 10% from the measured ones, and within 25% four times in five, though small ones can be far off."}, "notes": ["The gradients are for atoms at rest. Vzz is the tensor's principal value of largest size. A coupling is the size of eQVzz/h, for the isotope's tabulated quadrupole moment Q (Stone, IAEA, INDC(NDS)-0833, 2021, and for Bi arXiv:2503.19488). A site's number counts its element's sites in the structure's order. The gradients are calculated with harder PAW data than usual, which can change the gradients at elements other than Bi by about a tenth.", "Spin–orbit coupling is left out, which can move the gradients at and beside Bi. In our tests it moved some heavy elements' by next to nothing, and Bi's in Bi₂Se₃ by over half.", "The remaining notes are on the crystal's structure and ground state.", "Without spin–orbit coupling, the gap in r²SCAN of a compound of Pb, Bi or Po can be far wider than the real one, as it is in PbTe and Bi₂Te₃.", "With spin–orbit coupling a gap in r²SCAN is usually too narrow, so it needn't be nearer the real one than the gap without."], "caution": "Some of these results are doubtful; see the notes after them.", "values": {"sites": {"Ca": {"Vzz_1e21_V_per_m2": 4.17, "asymmetry": 0.19, "isotope": "43Ca", "quadrupole_coupling_size_MHz": 4.11, "highest_NQR_line_MHz": 0.878}, "Bi": {"Vzz_1e21_V_per_m2": 15.5, "asymmetry": 0.66, "Vzz_axis": "at 76° to its shortest bond (to F)", "isotope": "209Bi", "quadrupole_coupling_size_MHz": 158, "highest_NQR_line_MHz": 25.3}, "F1": {"Vzz_1e21_V_per_m2": -5.31, "asymmetry": 0.97}, "F2": {"Vzz_1e21_V_per_m2": -5.42, "asymmetry": 0.12}, "F3": {"Vzz_1e21_V_per_m2": -4.08, "asymmetry": 0.69}}}, "structure": {"cell": {"a": 7.057, "b": 10.289, "c": 4.31, "beta": 104.63}, "sites": [["Ca", "2a", 0, 0, 0], ["Bi", "4h", 0, 0.3182, 0.5], ["F", "4g", 0, 0.2293, 0], ["F", "4i", 0.3456, 0, 0.1734], ["F", "8j", 0.1866, 0.1332, 0.583]], "relaxed_in": "r²SCAN", "starting_structure": "a calculated one from the Alexandria database"}, "ground_state": {"method": "r²SCAN", "program": "dft", "energy_above_hull_meV_per_atom": 73, "magnetic_order": "none"}, "notes_on_the_results": {"notes": ["By Löwdin's projections, Bi's p orbital along the axis of Vzz holds 0.39 electrons, and the two across it 0.43 each on average. These counts move charge from anions to cations, so they compare only between sites with like neighbours, and to about 0.03 electron. In our tests an imbalance of under 0.2 electron followed the gradient poorly.", "Where the asymmetry is near 1, Vzz's sign and axis say little."]}, "run_times": {"this_property": ["r²SCAN single point with electric field gradients (11 atoms, 270 k-points, 800 eV cutoff): 44 s on 4 vCPUs (Intel Xeon).", "r²SCAN single point (11 atoms, 270 k-points): 27 s on 4 vCPUs (Intel Xeon).", "Together these used 4.7 vCPU-minutes."]}}